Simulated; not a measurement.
{"formula": "YPdCuZn", "space_group": "R3m", "property": "Bader charges", "method": {"name": "r²SCAN, with Bader's analysis of the density", "program": "our DFT code", "known_error": "In our tests on over 100 crystals, our DFT code's and VASP's mean charges of an element differed by 0.01 e in the median, and by about 0.3 e at most, in perchlorates, where our DFT code's match a calculation with all the electrons."}, "notes": ["A Bader charge is not an oxidation state: in a salt it's usually smaller, and in an alloy it also counts how the atoms share the space.", "Our own script averages the atoms' charges, and gives any maximum of the density on a bond between two like atoms of a non-metal or metalloid to those atoms.", "Electrons between the atoms, as in an electride, count as an atom's unless the density has a maximum there."], "values": {"mean_charges_e": {"Y": 1.71, "Pd": -1.17, "Cu": -0.58, "Zn": 0.03}, "mean_basin_volumes_Å3": {"Y": 15.8, "Pd": 23.1, "Cu": 17.7, "Zn": 15.6}}, "structure": {"cell": {"a": 4.296, "c": 13.568}, "sites": [["Y", "3a", 0, 0, 0], ["Pd", "3a", 0, 0, 0.2119], ["Cu", "3a", 0, 0, 0.7924], ["Zn", "3a", 0, 0, 0.4932]], "relaxed_in": "r²SCAN", "starting_structure": "a calculated one from the Alexandria database"}, "ground_state": {"method": "r²SCAN", "program": "our DFT code", "energy_above_hull_meV_per_atom": 78, "magnetic_order": "none"}, "run_times": {"this_property": ["Our DFT code, r²SCAN single point with Bader charges (4 atoms, 3,125 k-points): 49 s on 4 vCPUs (Intel Xeon)."]}}